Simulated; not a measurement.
{"what": "The least recoil energy that knocks H off a surface, as in sputtering and in the ion step of plasma atomic layer etching", "surface": "bare Ge(100), with buckled dimers (p(2×2)), then modified (added HF: 4 in the cell, or 3.1 per nm²)", "kick": "It's given to the H atom, along the outward normal.", "series": "Other records change the material, its ending, the modifier, its coverage, the kicked atoms or the angle.", "method": "Born–Oppenheimer molecular dynamics in plane-wave PAW DFT, with r²SCAN in VASP, a cutoff of 400 eV and no dipole correction. It has a shifted 2×2 mesh, Gaussian smearing of 0.08 eV, whose free energy it follows, and the PAW files F, Ge and H.", "search": "The kicked atoms are given one common velocity, and the rest start still, at 0 K. Velocity Verlet moves them on VASP's forces, with no thermostat and a time step that keeps each move under about 0.1 Å. As bonds stretch, the electrons are solved again from spin-polarised starts, and a lower state is taken. A trial near the threshold then goes back to about where that state became the lower. The energy that it still gains is added to the outward motion of the kicked atoms and their ligands. A trial ends once the leading atom has turned back, or has come clear, with whatever it carries, by 2.5 Å more than the covalent radii's sum and at least 4 Å, or by 0.8 Å less once it's over the whole slab and pulled by under 0.2 eV/Å. One that does neither in 1.6 ps or 700 steps, or that nears the slab's next image, counts as not leaving. One that is clear counts as leaving if it has energy to spare. That is its kinetic energy along the normal, less the binding that remains and the numerical drift of the total energy, of which a hot molecule, or one with atoms that weren't kicked, is charged only its rise's share. The binding comes from the slab and the fragment calculated apart, each neutral and as it stands. Kicks are tried until one that takes it off and one that doesn't lie within 6%. That assumes that a stronger kick never does less, which can fail where the atom runs into others or can take them with it. Where that seemed likely, a weaker kick was tried too.", "limits": "This is one site and one direction, and counts only the first flight. What leaves is taken to be neutral, and the electrons stay in their lowest state that was found. Their total spin is free to change, which a real flight may be too quick for, and would then cost more. There are no vibrations, which would spread the threshold, and no spin–orbit coupling, which would lower it for a heavy open-shell atom. It isn't the ion energy at which sputtering begins, since an ion passes on only part of its energy, and that has to be turned outwards.", "check_against_measurements": "Three thresholds in r²SCAN were checked against electron-beam damage. A threshold's largest part is the energy to free an atom, which was checked by 24 elements' cohesive energies, without zero-point or spin–orbit terms. In r²SCAN those are a mean of 0.36 eV (6%) off, and the differences between elements 0.51 eV (25%), of which 94% have the right sign. The three thresholds meet the marks that were set beforehand, but those differences miss theirs, of 20%, so a comparison between elemental solids is rough. Its bonds to other elements weren't checked.", "slab": "F₄Ge₅₆H₂₀, over 128 Å². The slab was cut from the bulk crystal, with 7 atomic layers and an H-capped back. The lowest 2 layers and their H are held. Of the surface before its modification: The p(2×2) buckling stands in for the real face's closely related c(4×2). The modified layer is the lowest, in r²SCAN+rVV10 in our DFT code, of those that learned potentials proposed after 9,861 trial structures. A plasma leaves a layer that is less ordered, and often thicker. Its lattice is r²SCAN+rVV10's, from our DFT code. Its free atoms were relaxed in r²SCAN in VASP, to a largest force of 0.04 eV/Å.", "threshold_in_r²SCAN": {"eV": 3.23, "between_eV": [3.136, 3.308], "found": "where the spare energy vanishes, by interpolation", "the_H_leaves_just_above_it_as": "H", "ratio_to_the_frozen_removal_energy": 1.02}, "the_kicked_atoms": {"about": "In r²SCAN, before the kick. Bonds are judged by distance, up to 1.25 times the covalent radii's sum, but none is counted between a compound's cations, and only one for an H on a non-metal. Bader's charges scatter by about 0.1 e between like atoms, and divide a bond between the host's own atoms unreliably.", "kicked_mass_Da": 1.0, "depth_of_the_H_under_the_highest_atom_Å": 0.12, "bonds_to_the_rest_Å": {"H–Ge": [1.54]}, "Bader_charges_e": {"the_kicked_H": -0.23, "mean_of_the_atoms_that_hold_it": {"Ge": 0.31}}, "the_slab's_gap_on_these_k_points_eV": 1.42}, "frozen_removal_energy": {"about": "The energy to take the kicked atoms far away with every atom frozen, theirs and the slab's, as single points on the r²SCAN structure. The slab and the free atoms are each neutral, and each the lowest that a few starting spins led to. The other methods start from r²SCAN's electronic states, and only rVV10 has long-range dispersion. Nothing relaxes, so it's more than a desorption energy.", "eV": {"r²SCAN": 3.15, "r²SCAN+rVV10": 3.17, "PBEsol": 3.14, "RPBE": 2.93, "HSE06": 3.14}, "the_methods": "agree that it costs energy", "spread_eV": 0.23, "spread_%_of_r²SCAN's": 7.4, "moments_in_r²SCAN_μB": {"free H": 1, "the slab that is left": 1.0}}, "trials_in_r²SCAN": [{"kick_eV": 3.136, "outcome": "H comes clear, but would fall back", "after_fs": 30, "steps_calculated": 32, "highest_rise_Å": 2.13, "kinetic_energy_along_the_normal_eV": 0.0, "binding_that_remains_eV": 0.09, "spare_eV": -0.09, "gained_by_changes_of_spin_state_eV": 0.01, "drift_of_the_total_energy_%_of_the_kick": 0.2}, {"kick_eV": 3.308, "outcome": "H leaves", "after_fs": 19, "steps_calculated": 27, "highest_rise_Å": 2.2, "kinetic_energy_along_the_normal_eV": 0.17, "binding_that_remains_eV": 0.08, "spare_eV": 0.08, "gained_by_changes_of_spin_state_eV": 0.01, "drift_of_the_total_energy_%_of_the_kick": 0.3}, {"kick_eV": 4.714, "outcome": "H leaves", "after_fs": 10, "steps_calculated": 25, "highest_rise_Å": 2.13, "kinetic_energy_along_the_normal_eV": 1.62, "binding_that_remains_eV": 0.09, "spare_eV": 1.52, "gained_by_changes_of_spin_state_eV": 0.02, "drift_of_the_total_energy_%_of_the_kick": 0.2}], "the_slowest_flight_that_left": {"about": "In r²SCAN, after the kick of 3.308 eV. The rise, the kinetic energy and the pull are along the normal, for the centre of mass of the kicked atoms with any ligands that hung on them, less any that have broken away. Their moment is that within the PAW spheres, which hold only part of it.", "columns": ["fs", "rise_Å", "kinetic_energy_eV", "the_cell's_potential_energy_eV", "pull_back_eV_per_Å", "moment_μB"], "rows": [[2.27, 0.53, 2.25, 1.06, 2.78, 0.0], [5.34, 1.05, 0.96, 2.32, 1.68, 0.24], [9.99, 1.55, 0.41, 2.84, 0.67, 0.34], [16.6, 2.04, 0.2, 3.04, 0.24, 0.37]], "hardest_pull_eV_per_Å": 2.78, "at_a_rise_of_Å": 0.53, "as_H_comes_clear": {"angle_from_the_normal_deg": 28, "kinetic_energy_of_its_sideways_motion_eV": 0.05, "kinetic_energy_of_the_slab_eV": 0.03, "largest_move_of_an_atom_of_the_slab_Å": 0.04}}, "least_energy_of_a_particle_that_could_give_the_kick": {"about": "By the kinematics of one elastic head-on collision, from the r²SCAN threshold. They hold only for one direct hit from behind the atom, as by an electron that has crossed a thin foil, and aren't thresholds for a plasma's ions.", "an_ion_eV": {"He": 5.02, "Ne": 17.8, "Ar": 33.6, "Kr": 68.7, "Xe": 107.0}, "an_electron_keV": 1.48}, "tests_of_the_method": {"The frozen removal energy in r²SCAN on a Γ-centred 3×3 mesh": {"eV": 3.15, "difference_eV": 0.0, "difference_%": 0.0}}, "structure": {"about": "In Å, with atoms counted from 0.", "cell": [[11.313, 0.0, 0.0], [0.0, 11.313, 0.0], [0.0, 0.0, 24.8]], "symbols": ["Ge", "Ge", "Ge", "Ge", "Ge", "Ge", "Ge", "Ge", "Ge", "Ge", "Ge", "Ge", "Ge", "Ge", "Ge", "Ge", "H", "H", "H", "H", "H", "H", "H", "H", "H", "H", "H", "H", "H", "H", "H", "H", "Ge", "Ge", "Ge", "Ge", "Ge", "Ge", "Ge", "Ge", "Ge", "Ge", "Ge", "Ge", "Ge", "Ge", "Ge", "Ge", "Ge", "Ge", "Ge", "Ge", "H", "F", "F", "H", "Ge", "Ge", "Ge", "Ge", "Ge", "Ge", "Ge", "Ge", "Ge", "Ge", "Ge", "Ge", "Ge", "Ge", "Ge", "Ge", "Ge", "Ge", "Ge", "Ge", "H", "H", "F", "F"], "positions": [[8.485, 5.657, 2.938], [0.0, 8.485, 2.938], [8.485, 0.0, 2.938], [0.0, 2.828, 2.938], [2.828, 5.657, 2.938], [5.657, 8.485, 2.938], [2.828, 0.0, 2.938], [5.657, 2.828, 2.938], [9.899, 4.243, 4.352], [1.414, 7.071, 4.352], [9.899, 9.899, 4.352], [1.414, 1.414, 4.352], [4.243, 4.243, 4.352], [7.071, 7.071, 4.352], [4.243, 9.899, 4.352], [7.071, 1.414, 4.352], [7.63, 4.815, 2.007], [9.34, 6.498, 2.007], [0.842, 9.34, 2.007], [10.472, 7.63, 2.007], [7.648, 10.459, 2.0], [9.322, 0.855, 2.0], [10.459, 1.992, 2.0], [0.855, 3.665, 2.0], [1.992, 4.802, 2.0], [3.665, 6.511, 2.0], [4.802, 7.648, 2.0], [6.511, 9.322, 2.0], [1.974, 10.472, 2.007], [3.683, 0.842, 2.007], [4.815, 1.974, 2.007], [6.498, 3.683, 2.007], [0.02, 5.637, 5.763], [2.845, 8.469, 5.759], [11.292, 0.021, 5.762], [2.811, 2.846, 5.759], [1.419, 4.24, 7.251], [4.239, 7.077, 7.251], [1.413, 9.901, 7.101], [4.243, 1.414, 7.101], [2.829, 5.659, 8.713], [5.657, 8.487, 8.713], [2.828, 0.001, 8.478], [5.656, 2.829, 8.477], [4.327, 4.193, 10.032], [7.123, 6.988, 10.031], [4.192, 9.985, 10.032], [6.987, 1.467, 10.031], [6.166, 5.15, 11.329], [9.031, 7.94, 11.243], [5.149, 0.51, 11.329], [7.94, 3.375, 11.242], [5.515, 0.144, 12.777], [8.396, 2.912, 12.896], [8.572, 8.395, 12.898], [5.799, 5.516, 12.776], [-5.636, -0.02, 5.762], [-2.812, 2.812, 5.759], [5.636, -5.635, 5.762], [-2.846, -2.811, 5.759], [-4.238, -1.417, 7.251], [-1.418, 1.42, 7.251], [-4.244, 4.244, 7.101], [-1.414, -4.243, 7.101], [-2.828, 0.002, 8.713], [0.0, 2.83, 8.713], [-2.829, -5.656, 8.478], [0.0, -2.828, 8.477], [-1.33, -1.464, 10.032], [1.466, 1.331, 10.031], [-1.465, 4.328, 10.032], [1.33, -4.19, 10.031], [0.509, -0.507, 11.329], [3.374, 2.284, 11.242], [-0.508, -5.147, 11.329], [2.283, -2.282, 11.242], [-0.141, -5.513, 12.777], [0.142, -0.141, 12.777], [2.739, -2.745, 12.897], [2.914, 2.739, 12.898]], "held_atoms": [0, 1, 2, 3, 4, 5, 6, 7, 8, 9, 10, 11, 12, 13, 14, 15, 16, 17, 18, 19, 20, 21, 22, 23, 24, 25, 26, 27, 28, 29, 30, 31], "kicked_atoms": [52], "direction_of_the_kick": [0, 0, 1], "moves_of_over_0.2_Å_by_the_end_of_the_trial_at_3.308_eV": {"H 52": [-0.34, 0.34, 2.2]}}, "run_times": ["r²SCAN relaxation in VASP (80 atoms): 557 s on 32 vCPUs (AMD EPYC).", "single point in VASP (r²SCAN), 7 runs (79 to 80 atoms): 85 to 583 s each on 32 vCPUs (AMD EPYC, Intel Xeon).", "single points of a free atom or molecule in VASP, in several spin states (r²SCAN) (1 atoms): 19 s on 16 vCPUs (Intel Xeon).", "a leg of a r²SCAN trajectory in VASP, 3 runs (80 atoms): 2,267 to 4,168 s each on 32 vCPUs (AMD EPYC, Intel Xeon).", "single points in VASP (r²SCAN, r²SCAN+rVV10, PBEsol, RPBE), 2 runs (79 to 80 atoms): 190 to 348 s each on 32 vCPUs (AMD EPYC, Intel Xeon).", "single points of a free atom or molecule in VASP, in several spin states (r²SCAN, r²SCAN+rVV10, PBEsol, RPBE) (1 atoms): 44 s on 16 vCPUs (Intel Xeon).", "r²SCAN single point in VASP, with Bader's charges by critic2 (80 atoms): 136 s on 32 vCPUs (AMD EPYC).", "single points in VASP (r²SCAN, HSE06), 2 runs (79 to 80 atoms): 1,124 to 2,172 s each on 32 vCPUs (AMD EPYC, Intel Xeon).", "single points of a free atom or molecule in VASP, in several spin states (r²SCAN, HSE06) (1 atoms): 64 s on 16 vCPUs (AMD EPYC)."]}